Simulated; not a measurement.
{"formula": "HfVGa", "space_group": "Imma", "property": "magnetic ordering temperature, exchange couplings and magnons", "method": {"name": "r²SCAN linear response, with a classical Monte Carlo", "program": "The DFT code and UppASD 6.0.2"}, "notes": ["The spins are turned slightly, with all the electrons free to relax, and the energy is mapped on E = −Σ J e·e over pairs of unit vectors, so a positive J favours parallel spins.", "The Curie–Weiss temperature is much rougher than an ordering temperature, and can have the wrong sign where couplings compete.", "A coupling's neighbours are the number of such pairs that an atom of its first site has, on average.", "The values leave out spin–orbit coupling.", "The remaining notes are on the crystal's structure and ground state.", "r²SCAN can give a metal moments that are too large, or that the real one lacks, and can choose the wrong order.", "r²SCAN's large moments on V made several metals' volumes over 5% too large in our tests."], "caution": "Some of these results are doubtful; see the notes after them.", "structure": {"cell": {"a": 5.162, "b": 5.258, "c": 7.463}, "sites": [["Hf", "4e", 0, 0.25, 0.6144], ["V", "4c", 0.25, 0.25, 0.25], ["Ga", "4a", 0, 0, 0]], "relaxed_in": "r²SCAN", "starting_structure": "a calculated one from the Alexandria database"}, "values": {"curie_temperature_K": 682, "mean_field_temperature_K": 1080, "curie_weiss_temperature_K": -170, "model_keeps_the_order": true, "magnon_bandwidth_meV": 659, "spin_wave_stiffness_meV_Å2": 3810, "exchange_stiffness_pJ_per_m": 8.5, "mean_spins_with_what_they_induce_μB": {"V": 1.36}, "chief_couplings": [{"pair": "V–V", "distance_Å": 2.58, "neighbours": 2, "spins": "opposed", "J_meV": -78.5}, {"pair": "V–V", "distance_Å": 4.56, "neighbours": 2, "spins": "parallel", "J_meV": 10.6}, {"pair": "V–V", "distance_Å": 4.56, "neighbours": 2, "spins": "parallel", "J_meV": 5.6}, {"pair": "V–V", "distance_Å": 5.16, "neighbours": 2, "spins": "parallel", "J_meV": 20.6}, {"pair": "V–V", "distance_Å": 5.25, "neighbours": 10, "spins": "80% opposed", "J_meV": {"from": -18.8, "to": 38.0}}, {"pair": "V–V", "distance_Å": 5.86, "neighbours": 4, "spins": "opposed", "J_meV": 6.3}, {"pair": "V–V", "distance_Å": 6.89, "neighbours": 4, "spins": "parallel", "J_meV": -5.3}, {"pair": "V–V", "distance_Å": 6.89, "neighbours": 4, "spins": "parallel", "J_meV": -1.6}]}, "ground_state": {"method": "r²SCAN", "program": "dft", "energy_above_hull_meV_per_atom": 39, "magnetic_order": "ferrimagnetic"}, "notes_on_the_results": {"notes": ["In this calculation it is a metal. The moment on Hf (0.22 μB) counts as induced, and not as a spin. Induced moments are by Hirshfeld's partitioning. The spins of some of V are given the atoms' own moments, by Hirshfeld's partitioning, since the DFT code's figure for the moment that turns with each is much smaller, or of the other sign. The magnons depend on that choice, and are rough.", "All of one atom's couplings add up to: V +278 meV. In such a sum each counts as positive where it favours this order. The model fades them out between 12 and 24 Å, and each sum is of the faded ones, though the chief couplings are given whole. Pairs that the crystal's symmetry relates have different couplings in this order, which no Heisenberg model on a rigid lattice would give. The couplings are therefore averaged for all but the magnons, and then add up to: V +278 meV. In the model, parallel spins lie 166 meV per spin above this order, with the structure held.", "In the model this order is stable against every small turn, so no spiral, canting or other order lies lower.", "Pairs with the small moments of V carry 82% of the couplings. Such moments change their size as they turn, which the model leaves out, so the temperatures are rough. Couplings that oppose this order cancel 35% of those that favour it. The Monte Carlo's figure is sensitive to errors in that share. In a ferrimagnet the Curie–Weiss temperature describes only the susceptibility far above the transition, and says little about the transition itself.", "The magnons are from linear spin-wave theory without anisotropy. Their stiffness is the geometric mean of three principal values that run from 2700 to 7300 meV Å². The stiffness is for the crystal's own net moment, which is 1.12 times the sum of the model's spins. The higher magnons would be broadened by the electrons' spin flips.", "The response is on a k-mesh of 500 points, with a smearing of 0.1 eV.", "A metal's distant couplings converge slowly. In our test on 142 metals of up to 16 atoms, by the force theorem, a k-mesh 1.5 times as fine, with the couplings faded out by 36 Å, changed the mean-field temperature by a median 1%. It changed those stiffnesses and magnon speeds that we would give as values by a median 3%, and one in ten by over 14%, and it reversed the order's stability against small turns in 9 of the metals.", "The remaining notes are on the crystal's structure and ground state.", "Another structure of this formula, one built by analogy with a form of HfVSi, in space group P4/nmm, lies 24 meV per atom below the crystal.", "In its magnetic order, a distortion shifts atoms by up to 0.02 Å, which is averaged out in the structure that is given."]}, "run_times": {"this_property": ["r²SCAN single point (12 atoms, 72 k-points, spin-polarised, light settings): 18 s on 4 vCPUs (Intel Xeon).", "r²SCAN single point with exchange couplings (12 atoms, 500 k-points, spin-polarised): 16 min on 16 vCPUs (Intel Xeon).", "UppASD, classical Heisenberg Monte Carlo temperature scan with the model's ground state and spin waves (4 spins and 2,288 couplings per cell, supercells of some thousands of spins): 3.8 min on 4 vCPUs (AMD EPYC).", "Together these used 4.4 vCPU-hours."]}}